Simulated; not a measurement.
{"formula": "Ti3PO2", "space_group": "P-3m1", "property": "altermagnetism and spin splitting", "method": {"name": "r²SCAN", "program": "dft", "known_error": "Its classing of a given order agreed with a second analysis for all 137 antiferromagnets in our tests, so it is as sure as the calculated order and structure."}, "notes": ["These values belong to the calculated collinear order, which may well not be the real one, and another order would have others.", "The remaining notes are on the crystal's structure and ground state.", "Without a U, r²SCAN can turn an insulating oxide or halide with moments into a metal.", "r²SCAN can give a metal moments that are too large, or that the real one lacks, and can choose the wrong order."], "caution": "The crystal's structure or ground state is in some doubt; see the notes after the results.", "values": {"is_altermagnet": false, "largest_spin_moment_within_a_sphere_μB": 0.81}, "structure": {"cell": {"a": 3.187, "c": 7.95}, "sites": [["Ti", "1a", 0, 0, 0], ["Ti", "2d", "1/3", "2/3", 0.2952], ["P", "1b", 0, 0, 0.5], ["O", "2d", "1/3", "2/3", 0.8588]], "relaxed_in": "r²SCAN", "starting_structure": "a calculated one from the Materials Project"}, "ground_state": {"method": "r²SCAN", "program": "dft", "energy_above_hull_meV_per_atom": 360, "magnetic_order": "antiferromagnetic"}, "notes_on_the_results": {"notes": ["In the calculated order, spins are opposed in 1/3 of the Ti1–Ti2 pairs at 2.98 Å and in 2/3 of the Ti1–Ti1 pairs at 3.19 Å. An element's sites are numbered as they come in the structure. The real crystal's pattern can be another.", "It isn't an altermagnet, since a translation takes one spin's atoms to the other's, which makes the two spins' bands the same at every k-point. None of the orders that were searched is one.", "The remaining notes are on the crystal's structure and ground state.", "In its magnetic order, a distortion strains the crystal by up to 0.6% and shifts atoms by up to 0.01 Å, which is averaged out in the structure that is given."]}}